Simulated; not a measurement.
{"formula": "Sr3Co2O7", "space_group": "I4/mmm", "property": "relaxed structure and formation energy", "method": {"name": "r²SCAN+U (U = 2.3 eV on Co)", "program": "dft", "known_error": "On oxides and halides with a U in our tests, it missed measured formation enthalpies by 0.03 eV per atom and volumes by 1% on average. Its competing phases and elements may have used any of our builds. Put on one zero, their energies agreed within 0.13 meV per atom in nine of ten, but about one magnetic run in fifty ended in another state."}, "notes": ["A learned potential took the relaxation's first steps, and DFT finished it. No distortion of lower symmetry was looked for, except any that an order of spins or orbitals brings, so the crystal may be unstable against one.", "The hull is built from a list of measured and predicted phases of these elements, in the same method. Most of those were relaxed by a learned potential and then loosely by DFT, which in a few left the potential's cell as it was.", "The energies of the metals with a U, and of O₂, F₂ and Cl₂, each have a shift that is fitted to measured formation enthalpies.", "The states at the Fermi level are averaged over about 0.1 eV.", "A label such as Sr1 counts that element's sites, in the structure's order.", "The formation energy is relative to fcc Sr (ferromagnetic in r²SCAN, unlike the real metal; the moments lower that metal by about 8 meV per Sr atom), Co's fitted energy and O₂'s fitted energy.", "r²SCAN+U can choose the wrong magnetic order, or give one to a crystal that really has none."], "caution": "Some of these results are doubtful; see the notes after them.", "structure": {"cell": {"a": 3.883, "c": 19.667}, "sites": [["Sr", "2a", 0, 0, 0], ["Sr", "4e", 0, 0, 0.18], ["Co", "4e", 0, 0, 0.4031], ["O", "2b", 0, 0, 0.5], ["O", "4e", 0, 0, 0.3081], ["O", "8g", 0, 0.5, 0.0947]], "relaxed_in": "r²SCAN+U (U = 2.3 eV on Co)", "before_relaxation": {"source": "a calculated one from the Alexandria database", "space_group": "I4/mmm", "cell": {"a": 3.927, "c": 19.783}, "sites": [["Sr", "2a", 0, 0, 0], ["Sr", "4e", 0, 0, 0.1793], ["Co", "4e", 0, 0, 0.4028], ["O", "2b", 0, 0, 0.5], ["O", "4e", 0, 0, 0.3078], ["O", "8g", 0, 0.5, 0.0947]]}}, "values": {"formation_energy_eV_per_atom": -2.106, "energy_above_hull_meV_per_atom": 45, "band_gap_eV": 0.0, "states_at_fermi_level_per_eV_per_atom": 0.08, "unenhanced_sommerfeld_coefficient_mJ_per_K2_per_mol_of_atoms": 0.18, "density_g_per_cm3": 5.52, "volume_Å3_per_atom": 12.36, "magnetic_order": "ferromagnetic", "kind_of_order_is_decided_in_this_method": false, "net_moment_μB_per_formula_unit": 6.0, "dimensions_of_bonding": 3, "is_polar": false, "nearest_neighbours_Å": {"Co–O": 1.87, "Sr–O": 2.52}, "neighbours": {"Sr1": "12 O (8 at 2.69 and 4 at 2.75 Å) [SrO₁₂ cuboctahedron]", "Sr2": "9 O (1 at 2.52, 4 at 2.56 and 4 at 2.76 Å)", "Co": "6 O (1 at 1.87, 1 at 1.91 and 4 at 1.94 Å) [CoO₆ octahedron]", "O1": "2 Co at 1.91 Å (180° apart) and 4 Sr at 2.75 Å", "O2": "1 Co at 1.87 Å and 5 Sr (1 at 2.52 and 4 at 2.76 Å)", "O3": "2 Co at 1.94 Å (177° apart) and 4 Sr (2 at 2.56 and 2 at 2.69 Å)"}, "shortest_distances_of_other_pairs_Å": {"Sr–Co": 3.19, "Sr–Sr": 3.54, "Co–Co": 3.81}, "lowest_mixture_of_other_formulas": [{"formula": "Sr6Co5O15", "space_group": "R3", "share_of_atoms": 0.867, "formation_energy_eV_per_atom": -2.112, "structure_is_from": "the Materials Project"}, {"formula": "SrO2", "space_group": "C2/c", "share_of_atoms": 0.1, "formation_energy_eV_per_atom": -2.196, "structure_is_from": "OQMD"}, {"formula": "SrO", "space_group": "Fm-3m", "share_of_atoms": 0.033, "formation_energy_eV_per_atom": -3.05, "structure_is_from": "the Materials Project"}], "energy_above_that_mixture_meV_per_atom": 45}, "notes_on_the_results": {"notes": ["Through its 12 O, Sr1 shares faces with 6 Sr and 8 Co, and corners with 12 Sr. Through its 9 O, Sr2 shares faces with 5 Sr and 4 Co, edges with 4 Sr, and corners with 8 Sr and 1 Co. Through its 6 O, Co shares faces with 8 Sr, and corners with 1 Sr and 5 Co (Co–O–Co 177 to 180°).", "Another structure of this formula, one built by analogy in space group Ccce, lies 14 meV per atom below the crystal. That structure has a formation energy of −2.120 eV per atom and 12.5 Å³ per atom, and is listed with 24 atoms in its primitive cell. On its own mesh of k-points, that structure's gap is 0.2 eV in r²SCAN+U (a full calculation may find another magnetic order, and a gap that differs by about 1 eV).", "The SrO₂ in the mixture lies 9 meV per atom below a measured form, which is in space group I4/mmm (COD 1010114).", "The relaxed crystal is itself among the listed phases, one built by analogy with a form of Sr₃Fe₂O₇.", "The magnetic order is undecided, since the lowest states are too close to rank with confidence.", "The Co ions lie on a symmetry axis and, by a rough count from the net moment, may have their d level partly filled, and no run started from a Jahn–Teller distortion that alternates from ion to ion. So r²SCAN+U could have missed a gap that needs such a distortion, or an order of the orbitals or charges.", "Occupations of the d shells' natural orbitals, out of 1 for each spin, with U = 2.3 eV on Co: Co, majority 1.00 × 3, 0.88, 0.87 and minority 1.00, 0.43, 0.26, 0.25 × 2.", "The electrons with a U may settle in several states, and this is the lowest that a search found in this cell.", "The crystal comes out as a metal with its U, which suits insulators: a U favours moments, and an order of charges or orbitals that would open a gap can be missed."]}, "run_times": {"relaxation_and_ground_state": ["The learned potential PET-OMat, first guess at the structure, which DFT may not use (12 atoms): 17 s on 4 vCPUs (AMD EPYC).", "r²SCAN+U single point, 19 runs: from 8 s (12 atoms, 128 k-points, light settings) to 24 s (24 atoms, 64 k-points, spin-polarised, light settings) on 4 vCPUs (AMD EPYC), summing to 4.4 min.", "r²SCAN+U single point, 9 runs (spin-polarised): from 9 s (24 atoms, 64 k-points, light settings) to 74 s (48 atoms, 128 k-points, light settings) on 16 vCPUs (AMD EPYC), summing to 3.1 min.", "r²SCAN+U search for the lowest filling of the orbitals, 2 runs (12 atoms, 25 k-points, spin-polarised, light settings): 8 s to 2.4 min each on 4 vCPUs (AMD EPYC).", "r²SCAN+U relaxation, 5 runs (spin-polarised): from 14 s (12 atoms, 256 k-points, 5 steps) to 8.6 min (48 atoms, 180 k-points, 17 steps) on 16 vCPUs (AMD EPYC), summing to 13 min.", "r²SCAN+U single point (48 atoms, 180 k-points, spin-polarised): 8.7 min on 16 vCPUs (AMD EPYC).", "r²SCAN+U single point with band energies, 2 runs (12 atoms, 784 k-points, spin-polarised): 14 s (bands at 21 k-points) and 23 s (bands at 157 k-points) on 16 vCPUs (AMD EPYC).", "Together these used 7.4 vCPU-hours."]}}